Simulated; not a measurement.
{"title": "On bare rutile TiO₂(110), one Ti atom takes 3 SCH₃", "sort": "removal by an acid", "process": "A model of a step in thermal atomic layer etching. Materials and reagents are varied systematically, so this pair needn't be a known or workable etch.", "surface": "bare rutile TiO₂(110). The reacting atom is one of the top Ti atoms, chosen for its low coordination. It starts with 5 O as neighbours.", "notation": "Each energy is that of its equation's right side less the left, so it's negative where energy is released. What isn't in square brackets is a gas.", "series": [{"series": "On oxides, a metal atom takes 3 SCH₃", "what_changes": "the surface", "here": "bare rutile TiO₂(110)"}, {"series": "On the (110) face of a rutile dioxide, a metal atom takes 3 SCH₃", "what_changes": "the compound", "here": "TiO₂"}, {"series": "On bare rutile TiO₂(110), one Ti atom takes 3 of an anionic ligand", "what_changes": "the ligand", "here": "SCH₃"}, {"series": "On bare rutile TiO₂(110), one Ti atom takes one SCH₃ after another", "what_changes": "their number", "here": 3}], "method": {"slab": "The slab was cut from the bulk crystal, with 3 trilayers, of which the lowest is held. Its back has split water, which stands in for the crystal below. For this record DFT relaxed all but the 54 held atoms of the slab's 126 (Ti₃₆H₁₂O₇₈), in a periodic cell of 10.97 by 10.97 Å at 72° (1.15 nm²) that is 30 Å high.", "dft": "Plane-wave PAW DFT in our DFT code, with a cutoff of 570 eV (around which the plane waves fade out), the Γ point alone, Gaussian smearing of 0.02 eV and a dipole correction. Each gas is one molecule in a box, at the same cutoff. Structures were converged on r²SCAN+rVV10's own forces, to 0.03 eV/Å unless a doubt says otherwise, by our optimiser, in which a learned potential only chooses the next point. Each energy is then a single point with a search for lower electronic states, magnetic ones included. The values in HSE06-D3(BJ), rev-vdW-DF2, RPBE and ωB97M-V are such single points on r²SCAN+rVV10's structures, and not those methods' own minima or saddles. RPBE has no dispersion term, so can put a state that dispersion binds, as it does a large adsorbed molecule, far too high.", "search": "Each changed surface was searched with the potential PET-MAD-S 1.6, learned from r²SCAN without spin, with D3(BJ) added, in 480 to 576 relaxations from random starts, short hot dynamics, ligands placed anew, hops of anions and hops of protons. Only forms in which every ligand is whole and bonded to the reacting atom, and no other metal atom has moved by over 1.6 Å, were counted. Those counts include a deeper search, from new starts and with more moves of anions, for the surface with 2 SCH₃ on its Ti atom and 2 H on its O atoms and the surface with 3 SCH₃ on its Ti atom and 3 H on its O atoms. More starts were then made from these states' forms and their relatives' (with other ligands, or more or fewer, on this slab or a like one), and most were first relaxed and ranked with a second learned potential. Such a start led DFT to the given form of [the surface with 2 SCH₃ on its Ti atom and 2 H on its O atoms] and [the surface with 3 SCH₃ on its Ti atom and 3 H on its O atoms]. This record's counts and times leave out that ranking, and the starts that weren't kept. Molecules' shapes and spins were searched with the learned potential OrbMol-v2. DFT relaxed the lowest one or few of each, and its own lowest is given. A lower form may exist."}, "known_errors": ["This sort missed our check against whether acetylacetone etches oxide powders continuously, a little or not at all, which tests only an order. Over 9 cases, the energy of an atom's whole removal from one flat face in r²SCAN+rVV10 put 7 of 20 like pairs (35%) in the measured order, where the mark was 75% and chance gives 50%. So these energies alone don't tell which oxides an acid etches. No other acid was tested. Split afterwards, 4 of 6 pairs of one valence were right, but only 3 of the other 14. The likely reason is that these energies lack the entropy of the gas that is used up, and so favour a metal that takes more ligands.", "A search with twice the effort and another seed led DFT to a form of one of the changed surfaces over 0.1 eV lower in 11 of 46 repeated cases (by up to 1.33 eV). Those repeats were made without any deeper search. On halides, slabs with 1.5 to 2.1 times the atoms changed 12 cases' energies by 0.076 eV on average (2.1% of their mean size), and by at most 0.22. VASP, on the same structures and where it found the same total moments, changed 26 cases' energies by 0.035 eV on average (1.3% of their mean size), and by at most 0.18. A finer k-mesh changed 24 cases' energies by 0.007 eV on average (0.2% of their mean size), and by at most 0.08.", "With two or more ligands on the atom, one search alone can miss a far lower form. ", "Molecules and crystals passed our check of the changes between like cases, against measured or tabulated enthalpies, which include the vibrations that these energies lack. r²SCAN+rVV10's mean errors, with their shares of the enthalpies' mean size, were 0.17 eV (5%) for 19 sublimations of halides, 0.10 eV (9%) for 13 gaseous dimers and adducts, 0.31 eV (33%) for 9 gas reactions that each exchange two to four F for Cl (half of it from InF₃ alone) and 0.33 eV (35%) for 4 reactions that form gaseous acetylacetonates. In the first two groups its values mostly lie above the enthalpies. On r²SCAN+rVV10's structures the four shares were 4, 8, 50 and 52% in HSE06-D3(BJ); 11, 10, 39 and 46% in rev-vdW-DF2; 43, 42, 41 and 53% in RPBE; 4, 5, 35 and 24% in ωB97M-V.", "Energies are electronic ones, extrapolated to no smearing, with no zero-point, thermal or entropy terms and no spin–orbit coupling. They hold for this slab and coverage, and the slab's size wasn't varied for this case.", "These are differences between minima. No barrier was calculated, nor any decomposition of the ligands, and each gas is the one written molecule, though some would condense or form larger ones."], "doubts": ["Some of these results are doubtful; see the notes after them."], "values": [{"quantity": "energy to take up the last ligand from its acid", "definition": "[the surface with 2 SCH₃ on its Ti atom and 2 H on its O atoms] + CH₃SH → [the surface with 3 SCH₃ on its Ti atom and 3 H on its O atoms]", "eV": {"r²SCAN+rVV10": -0.64, "HSE06-D3(BJ)": -0.76, "rev-vdW-DF2": -0.56, "RPBE": -0.12, "ωB97M-V": -0.63}, "agreement": "The 4 methods with dispersion agree on the sign, and span 0.20 eV, or 31% of r²SCAN+rVV10's value. RPBE, without dispersion, has the same sign as r²SCAN+rVV10."}], "notes": ["In the search for the surface with 2 SCH₃ on its Ti atom and 2 H on its O atoms, the learned potential met a form 1.09 eV below the given one, in which a ligand broke up or bonded to another atom than a metal's, and which DFT didn't calculate. That form was passed over, so the state may be metastable.", "In the search for the surface with 3 SCH₃ on its Ti atom and 3 H on its O atoms, the learned potential met a form 1.39 eV below the given one, in which a ligand broke up or bonded to another atom than a metal's, and which DFT didn't calculate. That form was passed over, so the state may be metastable.", "With 3 SCH₃, the Ti atom has moved 5.3 Å from its site, and is already partly removed."], "states": {"about": "All of these are r²SCAN+rVV10's, unless a key names another method. An atom's number is its place in the cell, and a bonded neighbour is any atom within about 1.3 times the sum of the covalent radii. A slab's gap and edges are those of the whole thin slab at its k-points, surface states and underside included, so they aren't the material's own. The dipole is the whole cell's, and is positive where its positive end is on top. Numbers differ from state to state. Positions are those of the reacting atom, its ligands and their bonded neighbours, or of the atoms around a vacancy, with the vacuum along +z.", "each": [{"state": "the starting surface", "formula": "Ti₃₆H₁₂O₇₈", "bonded_neighbours_Å": {"Ti98": "O86 1.79, O110 1.94, O109 1.94, O119 1.94, O118 1.94"}, "bonds_that_tie_it_to_the_surface_Å": {"Ti98": [1.79, 1.94, 1.94, 1.94, 1.94]}, "bader_charges_e": {"Ti98": 2.33}, "gap_eV": {"r²SCAN+rVV10": 2.27, "HSE06-D3(BJ)": 3.43}, "band_edges_from_the_vacuum_eV": {"r²SCAN+rVV10": {"highest_filled": -7.53, "lowest_empty": -5.26}, "HSE06-D3(BJ)": {"highest_filled": -8.27, "lowest_empty": -4.84}}, "dipole_e_Å": -0.52, "positions_Å": "O86 2.40 1.74 12.84; Ti98 2.40 1.73 14.64; O109 0.49 1.84 14.97; O110 2.87 3.58 14.97; O118 1.93 -0.13 14.95; O119 4.31 1.62 14.95"}, {"state": "the surface with 2 SCH₃ on its Ti atom and 2 H on its O atoms", "formula": "Ti₃₆C₂H₂₀S₂O₇₈", "other_starts_relaxed_by_dft_lie_higher_by_eV": [0.1, 0.17, 0.28, 0.31], "bonded_neighbours_Å": {"Ti98": "O110 1.98, O118 1.98, O119 2.01, O109 2.01, O86 2.42, S134 2.52, S129 2.53", "H127": "O121 0.97", "H128": "O126 0.97"}, "bonds_that_tie_it_to_the_surface_Å": {"Ti98": [1.98, 1.98, 2.01, 2.01, 2.42]}, "ligands'_bonds_to_metal_atoms_Å": ["SCH₃: S129–Ti98 2.53, S129–Ti99 2.66", "SCH₃: S134–Ti97 2.67, S134–Ti98 2.52"], "rise_from_its_starting_place_Å": 0.6, "bader_charges_e": {"Ti98": 2.19, "S129": -0.49, "S134": -0.49, "sum over the ligands": -0.86}, "gap_eV": {"r²SCAN+rVV10": 1.71, "HSE06-D3(BJ)": 2.62}, "dipole_e_Å": 0.0}, {"state": "the surface with 3 SCH₃ on its Ti atom and 3 H on its O atoms", "formula": "Ti₃₆C₃H₂₄S₃O₇₈", "other_starts_relaxed_by_dft_lie_higher_by_eV": [0.34, 0.47, 0.68, 0.71, 0.73, 0.83, 0.86], "bonded_neighbours_Å": {"Ti98": "O126 1.89, O125 1.92, O113 2.20, S140 2.28, S130 2.51, S135 2.55", "H127": "O122 0.97", "H128": "O123 0.97", "H129": "O118 0.97"}, "bonds_that_tie_it_to_the_surface_Å": {"Ti98": [1.89, 1.92, 2.2]}, "ligands'_bonds_to_metal_atoms_Å": ["SCH₃: S130–Ti98 2.51, S130–Ti102 2.59", "SCH₃: S135–Ti98 2.55, S135–Ti101 2.56", "SCH₃: S140–Ti98 2.28"], "rise_from_its_starting_place_Å": 2.33, "bader_charges_e": {"Ti98": 2.09, "S130": -0.56, "S135": -0.56, "S140": -0.46, "sum over the ligands": -1.38}, "gap_eV": {"r²SCAN+rVV10": 1.46, "HSE06-D3(BJ)": 2.34}, "band_edges_from_the_vacuum_eV": {"r²SCAN+rVV10": {"highest_filled": -6.2, "lowest_empty": -4.74}, "HSE06-D3(BJ)": {"highest_filled": -6.68, "lowest_empty": -4.33}}, "dipole_e_Å": -0.16, "positions_Å": "Ti98 6.25 -0.98 16.97; Ti101 6.30 -3.59 14.78; Ti102 8.66 -1.73 14.75; O113 6.70 -1.63 14.91; O118 1.96 -0.21 15.04; O122 8.12 -6.07 16.15; O123 10.48 -4.25 16.16; O125 4.54 -0.94 16.08; O126 6.71 0.64 16.11; H127 7.66 -5.43 16.72; H128 9.98 -3.59 16.67; H129 2.41 0.65 14.94; S130 8.63 -1.69 17.34; C131 9.68 -0.30 17.81; H132 10.71 -0.52 17.50; H133 9.66 -0.21 18.90; H134 9.35 0.64 17.36; S135 6.20 -3.50 17.33; C136 4.55 -4.10 17.82; H137 4.46 -5.13 17.47; H138 4.50 -4.09 18.90; H139 3.76 -3.48 17.40; S140 5.70 -0.30 19.08; C141 4.71 1.17 18.62; H142 5.36 1.93 18.20; H143 3.95 0.90 17.89; H144 4.23 1.54 19.52"}, {"state": "CH₃SH", "formula": "CH₄S", "bonded_neighbours_Å": {"H1": "S2 1.34"}, "bader_charges_e": {"H1": -0.06, "S2": 0.02}}]}, "notes_on_the_results": {"doubts": ["Binding on this face swings with the number of layers. On the bare slab, split water is bound about 0.1 eV (8%) more strongly than the mean for six and seven layers, and NH₃ within 2% of it. The slab's highest filled level lies in its lower half, about 0.3 eV inside the upper half's gap."]}, "run_times": ["r²SCAN+rVV10 relaxation in our DFT code, with the learned potential PET-MAD choosing the steps, 14 runs (126 to 144 atoms): 57 to 325 s each on 16 vCPUs (AMD EPYC, AMD EPYC 9755, Intel Xeon).", "r²SCAN+rVV10 single point in our DFT code, with a search for lower electronic states, 14 runs (126 to 144 atoms): 87 to 435 s each on 16 vCPUs (AMD EPYC, AMD EPYC 9755, Intel Xeon).", "search for low forms with the learned potential PET-MAD and D3(BJ), 7 runs (129 to 144 atoms): 1,401 to 6,318 s each on 16 vCPUs (AMD EPYC, Intel Xeon).", "search for low forms with the learned potential PET-MAD and D3(BJ) (126 atoms): 2,694 s on 32 vCPUs (AMD EPYC).", "rev-vdW-DF2 single point in our DFT code, with a search for lower electronic states, 3 runs (126 to 144 atoms): 41 to 109 s each on 16 vCPUs (AMD EPYC, AMD EPYC 9755).", "RPBE single point in our DFT code, with a search for lower electronic states, 3 runs (126 to 144 atoms): 26 to 85 s each on 16 vCPUs (AMD EPYC, AMD EPYC 9755).", "HSE06-D3(BJ) single point in our DFT code, with a search for lower electronic states (126 atoms): 19 s on one H200.", "ωB97M-V single point in our DFT code, with a search for lower electronic states, 3 runs (126 to 144 atoms): 35 to 46 s each on one H100.", "HSE06-D3(BJ) single point in our DFT code, with a search for lower electronic states, 2 runs (138 to 144 atoms): 20 to 26 s each on one H100.", "search for a molecule's low forms with the learned potential OrbMol-v2 (6 atoms): 11 s on 8 vCPUs (AMD EPYC).", "r²SCAN+rVV10 relaxation of a molecule in our DFT code, with the learned potential OrbMol-v2 choosing the steps (6 atoms): 18 s on 16 vCPUs (AMD EPYC).", "r²SCAN+rVV10 single point of a molecule in our DFT code, with a search for lower electronic states (6 atoms): 41 s on 8 vCPUs (AMD EPYC).", "rev-vdW-DF2 single point of a molecule in our DFT code, with a search for lower electronic states (6 atoms): 25 s on 8 vCPUs (AMD EPYC).", "RPBE single point of a molecule in our DFT code, with a search for lower electronic states (6 atoms): 13 s on 8 vCPUs (AMD EPYC).", "HSE06-D3(BJ) single point of a molecule in our DFT code, with a search for lower electronic states (6 atoms): 25 s on 8 vCPUs (AMD EPYC).", "ωB97M-V single point of a molecule in our DFT code, with a search for lower electronic states (6 atoms): 85 s on 8 vCPUs (AMD EPYC)."]}